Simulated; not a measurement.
{"formula": "MnGa2Cl8", "space_group": "Pc", "property": "band gap", "method": {"name": "HSE06, without phonons or spin–orbit coupling", "program": "dft", "known_error": "We have no test on such salts of divalent manganese, and in our tests on ten ionic halides without moments, to which it gave 4 to 6 eV, HSE06 was 1.1 to 2.6 eV narrower than the measured band gap."}, "notes": ["The least direct gap is taken within one spin.", "Excitations within a partly filled d shell can absorb light far below this gap.", "The remaining notes are on the crystal's structure and ground state.", "r²SCAN+U+rVV10 can choose the wrong magnetic order, or give one to a crystal that really has none."], "caution": "The crystal's structure or ground state is in some doubt; see the notes after the results.", "values": {"band_gap_eV": 5.17, "gap_type": "between opposite spins", "valence_top_at": "Γ", "conduction_bottom_at": "Γ", "least_direct_gap_eV": 5.18, "least_direct_gap_at": "Γ", "sizes_of_the_largest_moments_within_atomic_spheres_μB": {"Mn": 4.5}}, "structure": {"cell": {"a": 6.975, "b": 6.385, "c": 12.627, "beta": 92.87}, "sites": [["Mn", "2a", 0, 0.2492, 0], ["Ga", "2a", 0.1618, 0.0712, 0.2382], ["Ga", "2a", 0.5633, 0.4327, 0.0415], ["Cl", "2a", 0.0539, 0.3871, 0.1921], ["Cl", "2a", 0.1664, 0.0707, 0.577], ["Cl", "2a", 0.2967, 0.4327, 0.9383], ["Cl", "2a", 0.4299, 0.0724, 0.3241], ["Cl", "2a", 0.5391, 0.4073, 0.6871], ["Cl", "2a", 0.6729, 0.1084, 0.0588], ["Cl", "2a", 0.7957, 0.4332, 0.4475], ["Cl", "2a", 0.9282, 0.0874, 0.8188]], "relaxed_in": "r²SCAN+U+rVV10 (U = 1.7 eV on Mn)", "starting_structure": "a calculated one from the Materials Cloud three-dimensional crystals database, as copied in the data set Massive Atomic Diversity"}, "ground_state": {"method": "r²SCAN+U+rVV10", "program": "dft", "energy_above_hull_meV_per_atom": 0, "band_gap_eV": 4.29, "magnetic_order": "ferromagnetic", "kind_of_order_is_decided_in_this_method": false}, "notes_on_the_results": {"notes": ["The valence top is in the majority spin, and the conduction bottom in the other.", "The remaining notes are on the crystal's structure and ground state.", "The magnetic order is undecided, since the lowest states are too close to rank with confidence."]}, "run_times": {"this_property": ["HSE06 single point with band energies (22 atoms, 12 k-points, bands at 6 k-points, spin-polarised): 1.9 min on 16 vCPUs (AMD EPYC)."]}}